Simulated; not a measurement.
{"formula": "MgCd3Te4", "space_group": "P-43m", "property": "point defect", "of": {"defect": "Cd on Mg's site"}, "method": {"name": "HSE06 supercell at one k-point, with the atoms held where r²SCAN+rVV10 left them after a search in PBEsol, and corrected for its size", "program": "VASP 6.6.1, with our DFT code for the band gap and the permittivities, and pydefect 0.10.1 for the correction", "known_error": "This sort of defect wasn't checked systematically, but donors' levels deeper than 0.1 eV were 0.3 eV from measured ones on average, and anion vacancies' 0.5 eV."}, "notes": ["Charges from +2 to −2 were calculated, in a supercell of 48 atoms whose images lie 11.3 Å apart. There, at one mean-value k-point, away from Γ, VASP relaxed 14 defect structures with PBEsol, and then, with r²SCAN+rVV10, the best at each charge that the defect held. A relaxation stops, often at its first step in the second functional, once it is predicted to gain under 4 meV more in the first or 8 meV in the second, and that gain is counted. One that runs out of steps may have up to 50 meV left. The size correction (after Kumagai and Oba) uses a static permittivity of 9.5.", "An electron that might trap itself beside it wasn't sought. Only the nearest neighbours are listed, so longer bonds may be left out.", "The remaining notes are on the crystal's structure and ground state.", "The gap in r²SCAN+rVV10 is typically 20 to 30% too narrow, by our tests.", "With spin–orbit coupling a gap in r²SCAN+rVV10 is usually too narrow, so it needn't be nearer the real one than the gap without."], "values": {"host_band_gap_eV": 2.0, "stable_charges": [0], "transition_levels": []}, "structure": {"cell": {"a": 6.496}, "sites": [["Mg", "1a", 0, 0, 0], ["Cd", "3c", 0, 0.5, 0.5], ["Te", "4e", 0.2472, 0.2472, 0.2472]], "relaxed_in": "r²SCAN+rVV10", "starting_structure": "an ordered model of a disordered alloy, made by putting other elements into a structure from the Materials Project or the Crystallography Open Database and relaxing it with the learned potential PET-OMat"}, "ground_state": {"method": "r²SCAN+rVV10", "program": "our DFT code", "energy_above_hull_meV_per_atom": 2, "magnetic_order": "none"}, "repeats": [{"of": "the study of a defect in HSE06", "report": ["Our DFT code repeated one HSE06 run for each charge that counts, on the structure that was picked from VASP's runs, with its own PAW files. Counting from the valence-band top, it has no level in the gap. VASP's values are in brackets. The gap, the step from the supercell's k-point to the true valence-band top and the permittivity weren't repeated. Our DFT code's orbitals weren't examined, so VASP's runs decide which states count.", "VASP finds no donor level, and the states that our DFT code repeated give none. VASP finds no acceptor level, and the states that our DFT code repeated give none."], "run_times": {"this_calculation": ["Our DFT code, HSE06 single point, 2 runs (48 atoms, 1 k-point): 85 to 98 s each on 16 vCPUs.", "Our DFT code, r²SCAN+rVV10 single point with band energies (8 atoms, 5×5×5 k-mesh, bands at 26 k-points): 10 s on 4 vCPUs (AMD EPYC).", "Together these used 49 vCPU-minutes."]}}], "notes_on_the_results": {"notes": ["VASP then ran HSE06 on one of the defect's structures and on the perfect cell, with the atoms held. Those are the states that were stable in r²SCAN or might become so, and the hybrid hasn't tested any other charge. The valence-band top is the perfect cell's highest level, moved by r²SCAN's step from its k-point to the true top, and the gap of 2.0 eV is HSE06's by our DFT code. These values leave out spin–orbit coupling, which narrows the ground state's gap by 0.26 eV.", "The defect is neutral at every Fermi level, with no level found in the gap. No positive state was found to be stable in the gap. No negative state was found to be stable in the gap.", "Counting from the valence-band top, the study from r²SCAN+rVV10's energies, in the same gap, has no level in the gap.", "At a charge of 0, it has 4 Te at 2.83 Å, where Mg had 4 Te at 2.78 Å."]}, "run_times": {"this_property": ["Our DFT code, r²SCAN single point, 2 runs (8 atoms): 6 s (32 k-points) and 10 s (128 k-points) on 4 vCPUs (AMD EPYC).", "Our DFT code, r²SCAN single point with band energies, 3 runs (8 atoms): from 8 s (32 k-points, bands at 8 k-points) to 9 s (32 k-points, bands at 19 k-points) on 4 vCPUs (AMD EPYC), summing to 25 s.", "Our DFT code, HSE06 single point with band energies (8 atoms, 32 k-points, bands at 1 k-point): 18 s on 16 vCPUs (AMD EPYC).", "Our DFT code, r²SCAN DFPT Γ-point phonons, permittivity and Born charges with their ground state (8 atoms, 54 k-points, 54-point k-mesh for the density and further k-points of its own for the field's response): 40 s on 16 vCPUs (AMD EPYC).", "pydefect, finite-size charge corrections, 13 runs: 2 s each on 4 vCPUs (Intel Xeon), summing to 26 s.", "Its runs, timed or not, include those on the perfect crystal, and the semilocal search for the defect's structures."]}}